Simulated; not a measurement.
{"formula": "Sc4SbAsTe2", "space_group": "P2/m", "property": "optical response and colour of a metal", "method": {"name": "r²SCAN", "program": "dft", "known_error": "In our tests on 21 metals, its reflectance near 633 nm missed the measured one by 4 percentage points in the median, but by 19 to 28 in copper, TiN and AuAl₂, and in an earlier test by 38 in VN."}, "notes": ["The spectrum is that of independent particles, without local fields or spin–orbit coupling. The free electrons' damping isn't calculated, but taken as 0.1 eV. The transitions between bands are smeared by 0.1 eV, and their lifetimes, which would smooth peaks and dips, are left out.", "A reflectance is a flat surface's at normal incidence, and the colour is that of its mirror reflection in daylight. They and ε are means over polarisations. The film is free-standing and has that mean ε, and the sunlight is AM1.5G. The sphere is far smaller than the wavelength, and a value for a range is a mean over photon energy. The dip is the lowest clear local minimum from 390 to 750 nm, and its place is only rough.", "The lowest plasmon is taken as the first energy at which ε₁ rises through zero with an ε₂ under 2, or under 5 if that zero is sharp. The strongest peak of energy loss can lie far higher. Over 8 eV ε₁ often grazes zero, so the plasmon can be many eV wide, and another zero could have counted. Its energy hasn't been tested against measurement."], "values": {"unscreened_plasma_energy_of_free_electrons_eV": 3.45, "least_unscreened_plasma_energy_over_polarisations_eV": 2.92, "polarisation_of_plasmon_and_onset": "in the direction in which the crystal conducts best", "lowest_plasmon_eV": 16.5, "interband_onset_eV": null, "reflectance_percent": {"450 nm": 33, "550 nm": 34, "633 nm": 33, "650 nm": 33}, "permittivity_at_633_nm": {"ε1": 6.7, "ε2": 8.5}, "dip_in_reflectance": {"wavelength_nm": 480, "reflectance_percent": 32}, "interband_ε2": {"0.5 eV": 6.0, "0.75 eV": 7.2, "1 eV": 8.0, "1.25 eV": 7.8, "1.5 eV": 8.6, "2 eV": 8.4, "3 eV": 9.9, "5 eV": 8.3}, "colour_CIELAB": {"L*": 65, "a*": 0, "b*": 1, "C*": 1}, "sunlight_absorbed_by_an_opaque_piece_percent": 61, "daylight_through_a_10_nm_film_percent": 43, "width_of_hyperbolic_range_eV": 0.0, "absorption_of_a_small_sphere_in_water_um2_per_um3": {"400 to 700 nm": 12, "700 to 1350 nm": 9.6}, "mean_interband_ε2_from_800_to_2500_nm": 7.5}, "structure": {"cell": {"a": 7.087, "b": 4.067, "c": 7.134, "beta": 109.21}, "sites": [["Sc", "2m", 0.2734, 0, 0.7801], ["Sc", "2n", 0.2577, 0.5, 0.2278], ["Sb", "1a", 0, 0, 0], ["As", "1e", 0.5, 0.5, 0], ["Te", "1f", 0, 0.5, 0.5], ["Te", "1g", 0.5, 0, 0.5]], "relaxed_in": "r²SCAN", "starting_structure": "a calculated one from the Alexandria database"}, "ground_state": {"method": "r²SCAN", "program": "dft", "energy_above_hull_meV_per_atom": 48, "magnetic_order": "none"}, "notes_on_the_results": {"notes": ["The free electrons' plasma energy is 3.45 eV (3.9 along b, 3.5 at 5° from a and 2.9 nearly perpendicular to the ab plane). The plasmon is given for light polarised in the direction in which the crystal conducts best. That polarisation's ε₁ first rises through zero at 1.12 eV, but with an ε₂ of 6.8 that is too damped to count as a plasmon. The lowest zero that is sharp, or has little loss, is the plasmon at 16.50 eV.", "Up to 8 eV, the mean ε₂ of the transitions between bands has a local peak of 11 at 3.4 eV. For light polarised in the direction in which the crystal conducts best, the ε₂ of the transitions between bands is already over 1 at 0.3 eV, the lowest energy that is looked at, so no onset is given. A clear window, in which it stays under 1 just above the plasmon, is looked for only where the plasmon lies under 5 eV.", "Between 0.5 and 5 eV, a small sphere of it in water absorbs with its most prominent peak at 1.03 eV, where its cross-section for each volume is 11 μm² per μm³ and ε is −2.0 + 6.7i for the polarisation that absorbs most. By 5 eV that cross-section has risen further, to 58. The sphere's plasmon needs ε₁ near −3.5 and a small ε₂.", "From 5.21 eV to 5.80 eV, ε₁ is negative for one polarisation and positive for another, and that is the widest of several such stretches. But to count as hyperbolic it has to be larger in size than ε₂ in both, and no such range is 0.05 eV wide. Within that stretch it comes nearest at 5.51 eV, where ε is −0.82 + 6.5i along a and 0.82 + 6.4i perpendicular to the ab plane."]}, "run_times": {"this_property": ["r²SCAN single point with independent-particle optics (8 atoms, 324 k-points, 129 bands, k·p interpolation between the k-points): 2.6 min on 4 vCPUs (AMD EPYC)."]}}